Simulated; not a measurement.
{"formula": "YCu3O2(SeO3)2Cl", "space_group": "Pmmn", "property": "lattice thermal conductivity", "of": {"temperature_K": 300}, "method": {"name": "the phonons' Boltzmann equation with three-phonon, four-phonon and isotope scattering but none by spins, and wave-like tunnelling between branches, on forces from r²SCAN", "program": "The DFT code, phono3py 4.13 and FourPhonon 1.3, with our own scripts for the force constants", "known_error": "In our test of r²SCAN near 300 K on 7 crystals with such strongly damped phonons, it was typically a factor of 1.4 from the measured value, and mostly too low. None of those was a metal or a magnet, or held hydrogen."}, "notes": ["The crystal is taken as perfectly ordered, and any mixing of its elements on one kind of site, as in a solid solution, would usually lower the conductivity, and greatly if their masses differ widely.", "The conductivity is a mean over directions, for the perfect lattice as it is at 0 K, whether or not that survives to this temperature.", "The force constants were fitted to the forces in 48 randomly displaced supercells, with Born charges found by perturbation theory with PBEsol+U, on the crystal as relaxed in that, with a U of 7 eV on Cu.", "The forces are those of the ferromagnetic state that was calculated, at 0 K. Heat that the spins carry is left out, and so is their scattering of phonons. That scattering would lower the lattice's part, above all where the spins are disordered. In our test at 300 K, MnF₂, MnO and MnTe, and NiO and Fe₂O₃ with a U, came out at 0.7 to 1.4 times their measured conductivities, but Cr₂O₃ at 3.4 times.", "The strongest bonds set the cubic forces' share, which says little of a loosely held atom.", "The carriers' medians are weighted by the heat that each mode carries, and that of the free path needn't be the product of the other two. These medians follow whichever modes still carry the heat, so more scattering can raise them.", "Branches are counted from the lowest at each wavevector.", "The phonons' mesh has 175 wavevectors, and a listed mode's share of the heat is that of all its equivalent wavevectors together. The modes nearest Γ also stand for the longer waves that the mesh misses, so their shares, and those of the lowest frequencies, depend on the mesh. The four-phonon rates are sampled at random, so the lifetime and share of a mode that is scattered mostly that way can be far off.", "Tunnelling between branches is in the conductivity, and is left out of the shares of the heat and of the medians.", "An element's sites are numbered in the order in which the structure lists them.", "The heat capacity and the diffusivity too are the vibrations' alone.", "Wavevectors q are in the reciprocal axes of the conventional cell.", "The remaining notes are on the crystal's structure and ground state.", "r²SCAN can choose the wrong magnetic order, or give one to a crystal that really has none."], "caution": "Some of these results are doubtful; see the notes after them.", "values": {"conductivity_W_per_m_K": 1.2, "conductivity_by_axis_W_per_m_K": {"a": 1.4, "b": 1.5, "c": 0.84}, "isotopically_pure_conductivity_W_per_m_K": 1.3, "conductivity_in_100_nm_grains_W_per_m_K": 1.2, "conductivity_by_axis_within_one_100_nm_grain_W_per_m_K": {"a": 1.3, "b": 1.4, "c": 0.82}, "frequency_below_which_heat_is_carried_in_100_nm_grains_cm-1": {"50%": 133, "90%": 368}, "percent_of_heat_by_the_lowest_three_branches_in_100_nm_grains": 18, "lattice_thermal_diffusivity_mm2_per_s": 0.53, "isochoric_heat_capacity_MJ_per_m3_K": 2.34, "heat_carriers": {"median_free_path_nm": 1.5, "median_speed_km_per_s": 1.5, "median_lifetime_ps": 1.2, "percent_of_heat_capacity_that_carries_half_the_heat": 7.7}, "frequency_below_which_heat_is_carried_cm-1": {"50%": 122, "90%": 333}, "percent_of_heat_by_frequency_cm-1": {"0 to 50": 22, "50 to 100": 22, "100 to 150": 14, "150 to 200": 14, "200 to 250": 8, "250 to 300": 7, "300 to 350": 4, "350 to 400": 1, "400 to 450": 2, "450 to 500": 1, "over 500": 5}, "percent_of_heat_by_branch": {"1": 9, "2": 11, "3": 2, "4": 2, "5": 3, "6": 7, "7 to 90": 66}, "modes_that_carry_the_most_heat": [{"branch": 6, "at": "q = (1/7, 1/5, 0)", "equivalent_wavevectors": 4, "frequency_cm-1": 55, "speed_km_per_s": 4.7, "lifetime_ps": 4.1, "percent_of_heat": 3.9}, {"branch": 2, "at": "q = (0, 1/5, 0)", "equivalent_wavevectors": 2, "frequency_cm-1": 18, "speed_km_per_s": 2.7, "lifetime_ps": 22, "percent_of_heat": 3.6}, {"branch": 2, "at": "q = (1/7, 0, 0)", "equivalent_wavevectors": 2, "frequency_cm-1": 22, "speed_km_per_s": 2.9, "lifetime_ps": 15, "percent_of_heat": 3.2}, {"branch": 1, "at": "q = (1/7, 0, 0)", "equivalent_wavevectors": 2, "frequency_cm-1": 20, "speed_km_per_s": 2.6, "lifetime_ps": 18, "percent_of_heat": 2.9}, {"branch": 1, "at": "q = (1/7, 0, 1/5)", "equivalent_wavevectors": 4, "frequency_cm-1": 30, "speed_km_per_s": 2.2, "lifetime_ps": 7.7, "percent_of_heat": 1.9}, {"branch": 6, "at": "q = (0, 1/5, 1/5)", "equivalent_wavevectors": 4, "frequency_cm-1": 58, "speed_km_per_s": 3.5, "lifetime_ps": 2.4, "percent_of_heat": 1.5}, {"branch": 2, "at": "q = (0, 0, 1/5)", "equivalent_wavevectors": 2, "frequency_cm-1": 26, "speed_km_per_s": 2.4, "lifetime_ps": 5.1, "percent_of_heat": 1.0}, {"branch": 7, "at": "q = (1/7, 0, 1/5)", "equivalent_wavevectors": 4, "frequency_cm-1": 64, "speed_km_per_s": 4.2, "lifetime_ps": 1.1, "percent_of_heat": 1.0}], "heat_capacity_weighted_anharmonic_linewidth_percent_of_frequency": 7.0, "that_linewidth_without_four_phonon_scattering_percent": 3.2, "cubic_forces_at_classical_thermal_displacements_percent_of_harmonic": 16, "four_phonon_percent_of_heat_carrying_phonons_scattering": 24, "tunnelling_percent_of_conductivity": 38}, "structure": {"origin_choice": 2, "cell": {"a": 6.291, "b": 9.458, "c": 6.99}, "sites": [["Y", "2a", 0.25, 0.25, 0.2646], ["Cu", "2a", 0.25, 0.25, 0.795], ["Cu", "4c", 0, 0, 0], ["Se", "4e", 0.25, 0.5601, 0.591], ["Cl", "2b", 0.25, 0.75, 0.1437], ["O", "4e", 0.25, 0.1114, 0.9955], ["O", "4e", 0.25, 0.1199, 0.5753], ["O", "8g", 0.0384, 0.5877, 0.7396]], "relaxed_in": "r²SCAN", "starting_structure": "a calculated one from the Materials Project"}, "ground_state": {"method": "r²SCAN", "program": "dft", "energy_above_hull_meV_per_atom": 0, "magnetic_order": "ferromagnetic", "kind_of_order_is_decided_in_this_method": false}, "notes_on_the_results": {"notes": ["The conductivity would be 57% higher without four-phonon scattering, and unchanged in the relaxation-time approximation. The rise without four-phonon scattering is more than those collisions' share suggests, partly since it rests on modes with little other scattering, which are sampled coarsely.", "Our own correction for the longest sound waves, which phono3py's mesh samples poorly, gives 5% of the conductivity.", "The grains' walls are taken to scatter every phonon. The conductivity in grains includes 0.47 W/(m K) of tunnelling, which was calculated again with the walls' scattering added to the modes' widths. The values by axis within one grain include tunnelling.", "Tunnelling isn't calculated again for the mean values without four-phonon scattering and with one isotope of each element, but is held at 0.47 W/(m K).", "By the fitted force constants, the lowest optical mode at Γ is 28 cm⁻¹, moving the atoms mostly along a, with 72% of its kinetic energy on Cl and 28% on Cu (23% on Cu2); and the lowest mode of the waves that double the cell, at q = (0, 1/2, 0), is 28 cm⁻¹, moving the atoms mostly along a, with 44% of its kinetic energy on Cu (36% on Cu2) and 38% on Cl. Under 40 cm⁻¹ the fit can be off by tens of cm⁻¹, and can hide a weak instability. A mode can be low because its atoms are heavy, so these shares needn't show which atom is held most loosely.", "At 300 K its phonons are strongly damped. Heat then also shifts their frequencies, which is left out, and can change the value by a third or more.", "A separate calculation of its harmonic spectrum, by frozen waves, found no imaginary mode at its own wavevectors.", "The remaining notes are on the crystal's structure and ground state.", "The magnetic order is undecided, since the lowest states are too close to rank with confidence.", "The gap depends on the order: in r²SCAN and on the same k-points, another state, with opposed spins and no net moment, has a gap that is 0.11 eV wider.", "Without a U, the gap in r²SCAN of a compound with moments on an open d shell can be several times too narrow."]}, "run_times": {"this_property": ["Drawing of randomly displaced supercells: 3 s on 4 vCPUs (AMD EPYC).", "r²SCAN single point, 52 runs (spin-polarised): from 31 s (90 atoms, 6 k-points) to 3.8 min (150 atoms, 12 k-points) on 16 vCPUs (AMD EPYC), summing to 63 min.", "PBEsol+U single point, 2 runs (30 atoms, 24 k-points, spin-polarised): 28 to 37 s each on 4 vCPUs (AMD EPYC).", "PBEsol+U search for the lowest filling of the orbitals (30 atoms, 8 k-points, spin-polarised, light settings): 71 s on 4 vCPUs (AMD EPYC).", "PBEsol+U relaxation, 2 runs (30 atoms, spin-polarised): 22 s (24 k-points, 6 steps) and 24 s (96 k-points, 2 steps) on 16 vCPUs (AMD EPYC).", "PBEsol+U single point with band energies, 3 runs (30 atoms, 96 k-points, spin-polarised): from 23 s (bands at 14 k-points) to 38 s (bands at 54 k-points) on 16 vCPUs (AMD EPYC), summing to 91 s.", "PBEsol+U DFPT permittivity and Born charges with their ground state (30 atoms, 36 k-points, further k-points of its own for the field's response, spin-polarised): 95 s on 16 vCPUs (AMD EPYC).", "phono3py and FourPhonon, phonon Boltzmann transport with three-phonon scattering and randomly sampled four-phonon processes, after a fit of force constants to given forces (30 atoms, 175 three-phonon q-points): 8.8 min on 16 vCPUs (AMD EPYC).", "Together these used 20 vCPU-hours."]}}